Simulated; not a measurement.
{"series": "Ir adatoms on faces of Pd", "what_changes": "the face", "about": "These values are gathered from the members' own records, and the series may have further members that aren't given here. A pair of members is compared in the methods that have both. The methods disagree on it if two put it in opposite orders, each by more than any stated margin, and it's otherwise too close to tell if one is within that margin. Signs are counted likewise. A percentage is null where the mean size is within the margin. Agreement between methods doesn't show that they're right.", "quantities": [{"quantity": "barrier for hopping, in the easiest direction, in eV", "methods_and_checks": ["Plane-wave PAW in the DFT code. Sites and paths were searched on a learned potential that was corrected to each member's first method, and were converged in every semilocal one, while any hybrid's values are single points. A barrier for hopping is the highest saddle on the lowest route that was found from the adatom's lowest site to a copy of it, less that site's energy. On flat faces, mostly of metals, r²SCAN+rVV10's barriers have a median error of 26% against 87 measurements, which misses our mark of 20%."], "members": [{"member": "Pd(100)", "note": "Its own record lists a doubt.", "PBEsol": 1.372, "r²SCAN+rVV10": 1.292, "RPBE": 1.179}, {"member": "Pd(111)", "note": "Its own record lists a doubt.", "PBEsol": 0.111, "r²SCAN+rVV10": 0.12, "RPBE": 0.108}], "agreement": {"margin": 0.02, "all methods": {"on_each_member's_sign": {"agree": 2, "disagree": 0}, "on_each_pair's_order": {"agree": 1, "disagree": 0}}, "r²SCAN+rVV10 against PBEsol": {"on_each_member's_sign": {"agree": 2, "disagree": 0}, "on_each_pair's_order": {"agree": 1, "disagree": 0}, "mean_difference": -0.0355, "mean_absolute_difference_as_percent_of_the_mean_size": 6.0, "mean_absolute_difference_in_changes_between_members_as_percent_of_their_mean_size": 7.1}, "RPBE against PBEsol": {"on_each_member's_sign": {"agree": 2, "disagree": 0}, "on_each_pair's_order": {"agree": 1, "disagree": 0}, "mean_difference": -0.098, "mean_absolute_difference_as_percent_of_the_mean_size": 13.2, "mean_absolute_difference_in_changes_between_members_as_percent_of_their_mean_size": 15.1}}}, {"quantity": "adsorption energy, in eV", "methods_and_checks": ["Plane-wave PAW in the DFT code. Sites and paths were searched on a learned potential that was corrected to each member's first method, and were converged in every semilocal one, while any hybrid's values are single points. An adsorption energy is from the clean slab and the free atom, and is negative where the atom binds. Against 26 measured adsorption energies of metal atoms, nearly all on metals, r²SCAN+rVV10's median error is 26% (0.53 eV; always guessing the measured median gives 15%), and it binds too strongly in 21. That misses our mark of 10%."], "members": [{"member": "Pd(100)", "note": "Its own record lists a doubt.", "PBEsol": -6.009, "r²SCAN+rVV10": -5.39, "RPBE": -4.522}, {"member": "Pd(111)", "note": "Its own record lists a doubt.", "PBEsol": -5.146, "r²SCAN+rVV10": -4.542, "RPBE": -3.794}], "agreement": {"margin": 0.02, "all methods": {"on_each_member's_sign": {"agree": 2, "disagree": 0}, "on_each_pair's_order": {"agree": 1, "disagree": 0}}, "r²SCAN+rVV10 against PBEsol": {"on_each_member's_sign": {"agree": 2, "disagree": 0}, "on_each_pair's_order": {"agree": 1, "disagree": 0}, "mean_difference": 0.612, "mean_absolute_difference_as_percent_of_the_mean_size": 11.0, "mean_absolute_difference_in_changes_between_members_as_percent_of_their_mean_size": 1.7}, "RPBE against PBEsol": {"on_each_member's_sign": {"agree": 2, "disagree": 0}, "on_each_pair's_order": {"agree": 1, "disagree": 0}, "mean_difference": 1.42, "mean_absolute_difference_as_percent_of_the_mean_size": 25.5, "mean_absolute_difference_in_changes_between_members_as_percent_of_their_mean_size": 15.6}}}]}